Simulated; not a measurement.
{"formula": "BaZn", "space_group": "P6_3/mmc", "property": "plasma frequency and Fermi velocity", "method": {"name": "r²SCAN+rVV10", "program": "The DFT code and BoltzTraP2 26.3.1", "known_error": "In our tests on 28 metals, its plasma frequencies missed the measured ones by 13% in the median and were mostly too high, most of all in the magnets Fe and FeSn, at 1.7 and 2.6 times the measured."}, "notes": ["BoltzTraP2 interpolated the bands from 176 irreducible k-points. The sums over the Fermi surface are at 300 K, without spin–orbit coupling. The plasma frequency is Drude's, unscreened. All electrons are taken to have one mean free path λ, which isn't calculated. Correlations that make electrons heavier are left out.", "These are the figures of the magnetic order that is given, and can change much with that order."], "values": {"plasma_frequency_eV": 2.46, "rms_fermi_velocity_1e5_m_per_s": 4.62, "resistivity_times_mean_free_path_1e-16_ohm_m2": 40.8, "lowest_plasma_frequency_eV": 2.39, "highest_plasma_frequency_eV": 2.49, "resistivity_times_mean_free_path_along_best_axis_1e-16_ohm_m2": 40.4, "resistivity_times_mean_free_path_along_worst_axis_1e-16_ohm_m2": 41.7, "spin_polarisation_of_current_percent": 14}, "structure": {"cell": {"a": 4.677, "c": 16.223}, "sites": [["Ba", "4f", "1/3", "2/3", 0.6224], ["Zn", "2b", 0, 0, 0.25], ["Zn", "2c", "1/3", "2/3", 0.25]], "relaxed_in": "r²SCAN+rVV10", "starting_structure": "a calculated one from the Open Quantum Materials Database"}, "ground_state": {"method": "r²SCAN+rVV10", "program": "dft", "energy_above_hull_meV_per_atom": null, "magnetic_order": "ferrimagnetic", "kind_of_order_is_decided_in_this_method": false}, "notes_on_the_results": {"notes": ["The plasma frequency is 2.49 eV in the ab plane and 2.39 along c, with a root mean square of 2.46.", "The resistivity times λ is 40.4 × 10⁻¹⁶ Ω m² in the ab plane and 41.7 along c, with a harmonic mean of 40.8.", "The mean plasma frequency is 1.85 eV for the majority spin and 1.61 eV for the minority spin, which add in squares. In these sums the two spins have 0.28 and 0.14 states per eV and atom, with root-mean-square velocities of 4.27 and 5.26 × 10⁵ m/s. With one relaxation time, the current's spin polarisation is 14%, in favour of the majority spin.", "The remaining notes are on the crystal's structure and ground state.", "The magnetic order is undecided, since the lowest states are too close to rank with confidence. The spin density's absolute value adds up to 0.46 μB per formula unit, and the moments within atomic spheres, without their signs, to 0.04. Before it's relaxed, this state lies 10.0 meV per atom below the one without spin. DFT often gives a metal weak moments that the real one lacks, so this one's may not be real.", "The lowest antiferromagnetic state lies 1.2 meV per atom above this one, with the full k-points and before either is relaxed.", "The energy above the hull has no value, since the competing phases weren't searched for spins that no one atom holds, which could lower them too."]}, "run_times": {"this_property": ["r²SCAN+rVV10 single point with band energies, 3 runs (8 atoms, 484 k-points, spin-polarised): from 83 s (bands at 176 k-points) to 4.4 min (bands at 28 k-points) on 4 vCPUs (Intel Xeon), summing to 7.5 min.", "r²SCAN+rVV10 single point with band energies, 2 runs (8 atoms, 484 k-points, bands at 320 k-points, spin-polarised): 65 to 71 s each on 16 vCPUs (Intel Xeon).", "BoltzTraP2, band interpolation and Boltzmann transport, 3 runs (8 atoms): from 8 s (12 bands, 28 irreducible k-points) to 9 s (14 bands, 176 irreducible k-points) on 4 vCPUs, summing to 25 s.", "Together these used 68 vCPU-minutes."]}}